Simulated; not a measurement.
{"formula": "Ac6PuO12", "space_group": "R-3", "property": "effective masses", "method": {"name": "r²SCAN without spin–orbit coupling or phonons, as the bare bands' conductivity masses, averaged over each edge's carriers at 300 K", "program": "The DFT code and BoltzTraP2 26.3.1"}, "notes": ["A carrier's mass is the harmonic mean over directions.", "The distance to the next band is the least at one k-point, among the states within 0.1 eV of the edge.", "The masses are averaged over magnetic domains.", "A density-of-states mass is that of one band with both spins which would hold as many carriers.", "The moments are held in their order, which a real crystal may have lost at 300 K. Another order, even of nearly the same energy, can halve or double a heavy mass.", "Values are capped at 50 mₑ. A heavier mass is only rough, and the interpolation's noise can make it far too light.", "In reality an actinide's 5f bands are much changed by spin–orbit coupling and by correlation, which are left out, so the figures for any edge that is made of them are only a rough guide.", "Coordinates of k are in the reciprocal axes of the conventional cell.", "The remaining notes are on the crystal's structure and ground state.", "A partly filled 5f shell has several states in r²SCAN, and a calculation can end in one that is up to 0.1 eV per atom above the lowest, with another gap and another ranking of the magnetic orders.", "r²SCAN puts the filled 5f levels of plutonium too high and the empty ones too low, so the real gap may be much wider than r²SCAN's, as it was by 1.5 to 2 eV in our tests of three dioxides.", "With spin–orbit coupling a gap in r²SCAN is usually too narrow, so it needn't be nearer the real one than the gap without.", "r²SCAN can choose the wrong magnetic order, or give one to a crystal that really has none."], "caution": "Some of these results are doubtful; see the notes after them.", "values": {"electron_mass_mₑ": "over 50", "electron_masses_by_direction_mₑ": {"in the ab plane": "over 50", "along c": "over 50"}, "electron_density_of_states_mass_mₑ": 15, "effective_density_of_conduction_states_at_300_K_per_cm3": 1.4e+21, "conduction_bottom_at": "zone-boundary point k = (0.5, 0.5, 0)", "distance_to_the_next_conduction_band_of_its_spin_eV": 0.0, "distance_to_the_conduction_bottom_of_the_other_spin_eV": 0.62, "hole_mass_mₑ": 22, "hole_masses_by_direction_mₑ": {"in the ab plane": 23, "along c": 20}, "hole_density_of_states_mass_mₑ": 7.5, "effective_density_of_valence_states_at_300_K_per_cm3": 5.2e+20, "valence_top_at": "zone-boundary point k = (0.5, 0, 0.5)", "distance_to_the_next_valence_band_of_its_spin_eV": 0.58, "distance_to_the_valence_top_of_the_other_spin_eV": 0.67}, "structure": {"cell": {"a": 10.785, "c": 10.315}, "sites": [["Ac", "18f", 0.0462, 0.2537, 0.6489], ["Pu", "3a", 0, 0, 0], ["O", "18f", 0.0381, 0.2275, 0.4048], ["O", "18f", 0.0411, 0.1834, 0.8956]], "relaxed_in": "r²SCAN", "starting_structure": "a calculated one from the Alexandria database"}, "ground_state": {"method": "r²SCAN", "program": "dft", "energy_above_hull_meV_per_atom": 0, "magnetic_order": "ferromagnetic", "kind_of_order_is_decided_in_this_method": false}, "notes_on_the_results": {"notes": ["Electrons, whose edge lies at the zone-boundary point k = (0.5, 0.5, 0): 75 mₑ in the ab plane and 93 along c, with a harmonic mean of 80. Their density-of-states mass, that of one band with both spins which would hold as many carriers as all their valleys do, is 14.8 mₑ. At the edge's own wavevector, the next band of its spin lies 0.03 eV higher. Among the states within 0.1 eV of the edge, that vertical distance falls to zero. The other spin's edge lies about 0.62 eV higher.", "HSE06 puts the valence top near k = (0.33, 0.33, 0), so the holes' masses may differ from these.", "The gap of these bands, 0.98 eV, is well under HSE06's, 2.68, so their edges may be other states than the real ones, or have other shapes.", "The remaining notes are on the crystal's structure and ground state.", "The ground state's moments on plutonium are the spins alone, without the orbital moments that spin–orbit coupling brings. The real moments on plutonium, and their order, may be quite different, or they may vanish.", "The magnetic order is undecided, since the lowest states are too close to rank with confidence. The spins lie 7.1 Å or more apart and hardly couple, so they would be paramagnetic at all but the lowest temperatures.", "A distortion to a lower symmetry shifts atoms by up to 0.02 Å, which is averaged out in the structure that is given."], "on_the_method": {"known_error": "We have no test on magnets or on bands as narrow as its electrons' and holes', whose masses depend strongly on the functional, and whose real carriers often hop as small polarons."}}, "run_times": {"this_property": ["r²SCAN single point with band energies, 4 runs (19 atoms, 128 k-points, spin-polarised): from 3.8 min (bands at 86 k-points) to 4.9 min (bands at 320 k-points) on 16 vCPUs (Intel Xeon), summing to 17 min.", "BoltzTraP2, band interpolation and Boltzmann transport (19 atoms, 4 bands, 129 irreducible k-points): 2 s on 4 vCPUs (Intel Xeon).", "Together these used 4.6 vCPU-hours."]}}